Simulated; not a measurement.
{"material": "amorphous Zn₇₀Sn₁₈In₁₂ oxide", "family": "amorphous oxide semiconductors", "design": {"base": "Zn", "second": "Sn", "second_percent": 18, "third": "In", "third_percent": 12, "fourth": null, "fourth_percent": 0}, "nominal_atomic_percent": {"In": 5.36, "O": 55.36, "Sn": 8.04, "Zn": 31.25}, "method": "One cell of this glass, which learned potentials quenched from the melt and DFT then relaxed. One cell's values scatter about the glass's. Springs kept the hot anions from pairing. So fast a quench leaves more disorder than a real glass has, and the composition may really crystallise or unmix. VASP then calculated the cells in r²SCAN+rVV10 at one k-point, without spin. A cell counts as relaxed if no force is over 0.15 eV/Å. A learned potential proposes how the ions follow a strain or a field, and directions in which it slides are pinned. That can leave one cell's modulus a fifth too high. The moduli are Voigt's averages, an upper bound. Neighbours are counted within 1.32 times the cation's usual distance to its three nearest anions, and their means are over the cations. The mean bond length averages each kind of bond's median. The formation energy is from the elements' crystals and molecules, whose runs had their own cutoff and k-meshes, with no correction. The electrons' responses are plain r²SCAN's. ε∞ is from our DFT code, by perturbation theory on a 3×3×3 mesh, with the cells as VASP had relaxed them. The ions' part of κ is VASP's, with Born charges from a finite field at one k-point. The spectrum is VASP's, of independent electrons on a 3×3×3 mesh, with the empty bands raised by HSE06's shift. Tauc's line is fitted where α is 30,000 to 200,000 per cm, and no gap is given where it ends well below the cells' lowest transitions. The index is at 633 nm, from our DFT code's ε∞, with that spectrum's dispersion.", "check_against_measurements": {"summary": "Against measurements on dense films and bulk glasses of oxides and oxynitrides, this method's mean error, and its root-mean-square error in a change, were: density 1% low and 5% (45 cases); Young's modulus 18% low and 21% (29 cases); index 1% high and 3% (34 cases); dielectric constant κ 3% low and 37% (76 cases); Tauc gap 13% low and 23% (31 cases, and 1 with no value). Over amorphous materials of all sorts, they were 1% high and 2% for 50 bond lengths, and 1% high and 13% for 53 coordination numbers. No formation energy or thermal conductivity was compared. Those cases had ε∞ from VASP's finite field at one k-point, so the index and κ with our DFT code's ε∞ haven't been compared with measurements.", "properties": {"density": {"bar": "met", "least_change_taken_as_resolved": "12%"}, "Young's modulus": {"bar": "missed, with an error in a change of 21% (23% among films), against a bar of 11% and 64% for predicting no change", "least_change_taken_as_resolved": "26%"}, "refractive index": {"bar": "missed, with an error in a change of 4.1% among films, against a bar of 3.5% and 19% for predicting no change", "least_change_taken_as_resolved": "7%"}, "dielectric constant κ": {"bar": "missed, with an error in a change of 37% (45% among films), against a bar of 15% and 90% for predicting no change", "least_change_taken_as_resolved": "57%"}, "mean bond length": {"bar": "missed, with an error in a change of 2.7% among films, against a bar of 2% and 22% for predicting no change", "least_change_taken_as_resolved": "4%"}, "mean coordination number": {"bar": "missed, with an error in a change of 13% (15% among films), against a bar of 10% and 69% for predicting no change", "least_change_taken_as_resolved": "17%"}}}, "atoms_in_the_cell": {"In": 6, "O": 57, "Sn": 8, "Zn": 32}, "density_g_per_cm3": 6.122, "youngs_modulus_gpa": 99.089, "mean_coordination": 4.63, "mean_bond_length_angstrom": 2.031, "formation_energy_ev_per_atom": -1.627, "static_dielectric_constant": 15.727, "refractive_index": 2.165, "bulk_modulus_gpa": 105.694, "shear_modulus_gpa": 36.87, "electronic_dielectric_constant": 4.39, "hse06_gap_between_levels_at_gamma_ev": 2.332, "failures": [], "structure_from_the_learned_potential": {"cubic_cell_side_angstrom": 10.833, "positions_angstrom": {"In": [[9.837, 9.959, 6.372], [3.262, 0.789, 0.368], [0.583, 3.42, 0.4], [4.812, 9.066, 9.151], [0.102, 0.891, 3.375], [3.437, 10.644, 3.587]], "O": [[10.782, 8.611, 4.944], [6.341, 5.58, 10.247], [10.468, 1.859, 1.68], [4.823, 8.173, 0.327], [10.226, 2.507, 8.272], [6.603, 3.134, 1.297], [3.356, 8.727, 4.499], [7.986, 9.05, 0.222], [8.823, 3.679, 3.269], [0.691, 10.518, 7.516], [4.715, 0.685, 5.053], [5.629, 7.479, 5.77], [3.4, 5.983, 5.374], [1.969, 7.516, 2.303], [4.791, 2.657, 6.941], [6.727, 8.16, 8.516], [1.967, 4.516, 7.473], [2.587, 1.477, 7.637], [1.57, 1.85, 10.353], [9.218, 6.75, 9.809], [6.486, 5.174, 7.057], [9.942, 9.996, 2.51], [10.519, 9.224, 10.113], [3.138, 3.491, 4.327], [8.329, 6.596, 4.716], [6.894, 2.907, 9.316], [8.698, 10.453, 8.244], [7.539, 6.01, 1.783], [1.867, 7.539, 10.092], [7.706, 9.923, 5.624], [3.038, 9.98, 9.849], [0.642, 2.86, 5.591], [6.075, 3.92, 4.407], [7.16, 8.913, 2.816], [1.6, 7.343, 7.212], [5.827, 0.155, 8.266], [3.819, 9.566, 7.243], [3.91, 4.708, 9.3], [4.094, 7.131, 8.185], [4.484, 4.664, 1.329], [8.347, 1.103, 0.095], [9.251, 7.988, 7.187], [9.723, 0.801, 5.067], [1.692, 0.368, 4.456], [5.235, 6.51, 3.09], [0.67, 5.791, 4.58], [7.513, 1.261, 3.045], [5.492, 0.153, 0.617], [10.188, 6.923, 1.943], [4.41, 2.156, 10.013], [7.795, 2.272, 6.391], [9.951, 5.274, 6.837], [9.29, 3.795, 0.154], [2.557, 10.183, 1.77], [3.925, 1.696, 2.332], [1.485, 4.189, 2.037], [0.848, 5.09, 9.845]], "Sn": [[4.31, 0.649, 7.029], [8.713, 8.62, 9.185], [8.544, 2.504, 1.624], [3.579, 7.844, 6.266], [2.439, 6.046, 8.848], [10.713, 6.991, 6.064], [5.359, 3.831, 10.537], [1.878, 4.446, 5.451]], "Zn": [[5.883, 6.3, 8.518], [7.402, 0.426, 7.046], [0.812, 1.15, 8.779], [6.146, 4.672, 2.619], [5.456, 6.52, 1.06], [3.342, 3.097, 8.395], [9.755, 2.423, 6.295], [0.056, 7.074, 10.743], [7.134, 8.377, 6.584], [0.027, 4.354, 8.247], [6.357, 1.059, 9.976], [6.523, 3.291, 7.474], [5.806, 1.426, 2.089], [0.398, 8.559, 3.016], [6.242, 9.332, 1.14], [8.471, 7.853, 1.708], [8.164, 10.343, 3.743], [1.374, 9.28, 8.982], [1.416, 1.109, 6.141], [8.235, 5.468, 10.822], [8.954, 5.59, 3.177], [4.71, 2.628, 4.913], [9.539, 10.41, 0.59], [6.639, 7.517, 4.019], [3.254, 3.56, 2.392], [3.483, 7.133, 3.405], [7.649, 2.674, 4.488], [2.84, 8.554, 0.728], [8.788, 2.396, 9.504], [0.955, 5.885, 2.562], [5.32, 5.47, 5.399], [8.153, 5.604, 6.337]]}}, "structure_relaxed_by_dft": {"cubic_cell_side_angstrom": 10.799, "positions_angstrom": {"In": [[9.805, 9.932, 6.346], [3.247, 0.779, 0.367], [0.572, 3.402, 0.389], [4.791, 9.04, 9.126], [0.117, 0.916, 3.362], [3.43, 10.601, 3.566]], "O": [[10.759, 8.597, 4.924], [6.322, 5.562, 10.216], [10.427, 1.827, 1.641], [4.794, 8.144, 0.332], [10.213, 2.492, 8.251], [6.569, 3.122, 1.3], [3.346, 8.695, 4.462], [7.956, 9.024, 0.231], [8.82, 3.659, 3.256], [0.693, 10.459, 7.482], [4.723, 0.654, 5.031], [5.604, 7.471, 5.756], [3.374, 5.973, 5.343], [1.98, 7.479, 2.281], [4.761, 2.645, 6.906], [6.698, 8.152, 8.516], [1.955, 4.495, 7.449], [2.561, 1.471, 7.617], [1.572, 1.837, 10.326], [9.201, 6.732, 9.759], [6.435, 5.161, 7.029], [9.922, 9.972, 2.52], [10.492, 9.206, 10.092], [3.149, 3.496, 4.315], [8.354, 6.589, 4.717], [6.869, 2.903, 9.29], [8.681, 10.445, 8.23], [7.531, 5.985, 1.778], [1.863, 7.514, 10.054], [7.688, 9.893, 5.611], [3.026, 9.957, 9.809], [0.636, 2.856, 5.529], [6.076, 3.902, 4.397], [7.147, 8.89, 2.814], [1.572, 7.304, 7.18], [5.804, 0.148, 8.24], [3.777, 9.541, 7.22], [3.892, 4.696, 9.279], [4.073, 7.117, 8.154], [4.458, 4.656, 1.327], [8.295, 1.093, 0.088], [9.208, 7.967, 7.173], [9.692, 0.816, 5.047], [1.704, 0.38, 4.442], [5.248, 6.476, 3.103], [0.652, 5.773, 4.55], [7.492, 1.258, 3.032], [5.448, 0.141, 0.616], [10.17, 6.901, 1.933], [4.386, 2.143, 9.972], [7.781, 2.287, 6.386], [9.902, 5.231, 6.811], [9.255, 3.783, 0.145], [2.494, 10.157, 1.771], [3.904, 1.671, 2.338], [1.46, 4.144, 2.044], [0.845, 5.075, 9.835]], "Sn": [[4.284, 0.646, 7.005], [8.687, 8.607, 9.167], [8.509, 2.497, 1.609], [3.543, 7.827, 6.24], [2.427, 6.027, 8.813], [10.639, 6.964, 6.025], [5.337, 3.815, 10.503], [1.867, 4.437, 5.428]], "Zn": [[5.86, 6.289, 8.493], [7.378, 0.447, 7.026], [0.81, 1.116, 8.76], [6.148, 4.657, 2.614], [5.437, 6.497, 1.051], [3.315, 3.089, 8.366], [9.734, 2.444, 6.281], [0.062, 7.04, 10.719], [7.102, 8.36, 6.587], [0.012, 4.35, 8.24], [6.352, 1.04, 9.948], [6.482, 3.286, 7.455], [5.786, 1.411, 2.093], [0.43, 8.547, 3.002], [6.213, 9.297, 1.153], [8.451, 7.828, 1.706], [8.168, 10.31, 3.732], [1.37, 9.238, 8.949], [1.391, 1.112, 6.122], [8.216, 5.454, 10.769], [8.957, 5.571, 3.167], [4.713, 2.599, 4.874], [9.529, 10.397, 0.602], [6.631, 7.519, 4.03], [3.245, 3.544, 2.385], [3.485, 7.084, 3.385], [7.647, 2.652, 4.482], [2.815, 8.528, 0.724], [8.756, 2.372, 9.45], [0.967, 5.857, 2.543], [5.29, 5.455, 5.362], [8.105, 5.563, 6.313]]}}, "run_times": ["r²SCAN response to a field in our DFT code, 4 runs (101 to 103 atoms): 27 to 35 s each on one H100."]}